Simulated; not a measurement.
{"formula": "Rb2KPuBr6", "space_group": "P2_1/c", "property": "band gap", "method": {"name": "HSE06, without phonons or spin–orbit coupling", "program": "dft", "known_error": "We have no test on such magnets, and in our tests on four magnetic dioxides of actinides HSE06 missed the measured gap by 0.3 eV on average."}, "notes": ["The least direct gap is taken within one spin.", "Spin–orbit coupling, which is left out, splits a partly filled f shell, and may change this gap markedly.", "Coordinates of k are in the reciprocal axes of the conventional cell.", "The remaining notes are on the crystal's structure and ground state.", "A partly filled 5f shell has several states in r²SCAN, and a calculation can end in one that is up to 0.1 eV per atom above the lowest, with another gap and another ranking of the magnetic orders.", "r²SCAN puts the filled 5f levels of plutonium too high and the empty ones too low, so the real gap may be much wider than r²SCAN's, as it was by 1.5 to 2 eV in our tests of three dioxides.", "r²SCAN+rVV10 can choose the wrong magnetic order, or give one to a crystal that really has none."], "caution": "The crystal's structure or ground state is in some doubt; see the notes after the results.", "structure": {"cell": {"a": 7.684, "b": 8.566, "c": 13.537, "beta": 123.04}, "sites": [["Rb", "4e", 0.2115, 0.0907, 0.7494], ["K", "2a", 0, 0, 0], ["Pu", "2d", 0.5, 0, 0.5], ["Br", "4e", 0.14, 0.1735, 0.4479], ["Br", "4e", 0.2758, 0.7077, 0.4383], ["Br", "4e", 0.3829, 0.0392, 0.2619]], "relaxed_in": "r²SCAN+rVV10", "starting_structure": "a calculated one from the Alexandria database"}, "values": {"band_gap_eV": 3.58, "gap_type": "indirect, but nearly direct", "valence_top_at": "Γ", "conduction_bottom_at": "zone-boundary point k = (0.5, 0, 0)", "least_direct_gap_eV": 3.59, "least_direct_gap_at": "Γ", "band_gap_with_spin_orbit_eV": null}, "ground_state": {"method": "r²SCAN+rVV10", "program": "dft", "energy_above_hull_meV_per_atom": 27, "band_gap_eV": 1.13, "band_gap_with_spin_orbit_eV": 0.89, "magnetic_order": "ferromagnetic", "kind_of_order_is_decided_in_this_method": false}, "notes_on_the_results": {"notes": ["Both edges belong to the majority spin.", "HSE06 with spin–orbit coupling isn't set up here for magnets. The change that the coupling makes in r²SCAN+rVV10 would leave a gap of 3.34 eV, but what it does to this partly filled shell there needn't hold in HSE06.", "The remaining notes are on the crystal's structure and ground state.", "The ground state's moments on plutonium are the spins alone, without the orbital moments that spin–orbit coupling brings. The real moments on plutonium, and their order, may be quite different, or they may vanish.", "The magnetic order is undecided, since the lowest states are too close to rank with confidence."]}, "run_times": {"this_property": ["HSE06 single point with band energies, 2 runs (20 atoms, 12 k-points, bands at 7 k-points, spin-polarised): 11 to 12 min each on 32 vCPUs (Intel Xeon).", "PBEsol+U single point, 2 runs (20 atoms, 4 k-points, spin-polarised): 22 s to 1.8 min each on 4 vCPUs (Intel Xeon).", "PBEsol+U search for the lowest filling of the orbitals (20 atoms, 4 k-points, spin-polarised, light settings): 5.1 min on 4 vCPUs (Intel Xeon).", "Together these used 13 vCPU-hours."]}}